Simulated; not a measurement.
{"formula": "Ba3Pd2Ga3", "space_group": "Cmcm", "property": "plasma frequency and Fermi velocity", "method": {"name": "r²SCAN", "program": "The DFT code and BoltzTraP2 26.3.1", "known_error": "In our tests on 28 metals, its plasma frequencies missed the measured ones by 13% in the median and were mostly too high, most of all in the magnets Fe and FeSn, at 1.7 and 2.6 times the measured."}, "notes": ["BoltzTraP2 interpolated the bands from 612 irreducible k-points. The sums over the Fermi surface are at 300 K, without spin–orbit coupling. The plasma frequency is Drude's, unscreened. All electrons are taken to have one mean free path λ, which isn't calculated. Correlations that make electrons heavier are left out."], "values": {"plasma_frequency_eV": 2.84, "rms_fermi_velocity_1e5_m_per_s": 3.56, "resistivity_times_mean_free_path_1e-16_ohm_m2": 23.1, "lowest_plasma_frequency_eV": 2.0, "highest_plasma_frequency_eV": 3.93, "resistivity_times_mean_free_path_along_best_axis_1e-16_ohm_m2": 12.5, "resistivity_times_mean_free_path_along_worst_axis_1e-16_ohm_m2": 44.9}, "structure": {"cell": {"a": 4.341, "b": 12.228, "c": 16.73}, "sites": [["Ba", "4c", 0, 0.1539, 0.25], ["Ba", "8f", 0, 0.4492, 0.1031], ["Pd", "8f", 0, 0.261, 0.61], ["Ga", "4c", 0, 0.8529, 0.25], ["Ga", "8f", 0, 0.1819, 0.0351]], "relaxed_in": "r²SCAN", "starting_structure": "a calculated one from the Alexandria database"}, "ground_state": {"method": "r²SCAN", "program": "dft", "energy_above_hull_meV_per_atom": 67, "magnetic_order": "none"}, "notes_on_the_results": {"notes": ["The plasma frequency is 3.93 eV along a, 2.20 along c and 2.00 along b, with a root mean square of 2.84. On their own k-mesh, these sums have 0.68 states per eV and atom at the Fermi level.", "The resistivity times λ is 12.5 × 10⁻¹⁶ Ω m² along a, 36.1 along c and 44.9 along b, with a harmonic mean of 23.1."]}, "run_times": {"this_property": ["r²SCAN single point with band energies, 7 runs (16 atoms, 120 k-points): from 20 s (bands at 96 k-points) to 97 s (bands at 320 k-points) on 16 vCPUs, summing to 5.5 min.", "BoltzTraP2, band interpolation and Boltzmann transport, 4 runs (16 atoms, 10 bands): from 3 s (50 irreducible k-points) to 5 s (612 irreducible k-points) on 4 vCPUs (Intel Xeon), summing to 14 s.", "Together these used 89 vCPU-minutes."]}}